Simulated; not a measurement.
{"formula": "Cu3ZnCo4O12", "space_group": "Im-3", "property": "relaxed structure and formation energy", "method": {"name": "r²SCAN+U (U = 2.3 eV on Co)", "program": "dft", "known_error": "On oxides and halides with a U in our tests, it missed measured formation enthalpies by 0.03 eV per atom and volumes by 1% on average. Its competing phases and elements may have used any of our builds. Put on one zero, their energies agreed within 0.13 meV per atom in nine of ten, but about one magnetic run in fifty ended in another state."}, "notes": ["A learned potential took the relaxation's first steps, and DFT finished it. No distortion of lower symmetry was looked for, except any that an order of spins or orbitals brings, so the crystal may be unstable against one.", "The hull is built from a list of measured and predicted phases of these elements, in the same method. Most of those were relaxed by a learned potential and then loosely by DFT, which in a few left the potential's cell as it was.", "The energies of the metals with a U, and of O₂, F₂ and Cl₂, each have a shift that is fitted to measured formation enthalpies.", "The states at the Fermi level are averaged over about 0.1 eV.", "The formation energy is relative to fcc Cu, hcp Zn, Co's fitted energy and O₂'s fitted energy.", "Our list of phases has no other structure of this formula, so none was compared.", "The relaxed crystal is itself among the listed phases, one from the Materials Project.", "r²SCAN binds monovalent Cu in oxides too weakly against divalent Cu and the metal, by about 0.1 eV for each Cu atom in our test against measurement. So it makes Cu₂O unstable against CuO and Cu, though the real one is stable.", "r²SCAN+U can choose the wrong magnetic order, or give one to a crystal that really has none."], "caution": "Some of these results are doubtful; see the notes after them.", "values": {"formation_energy_eV_per_atom": -0.938, "energy_above_hull_meV_per_atom": 134, "band_gap_eV": 0.0, "states_at_fermi_level_per_eV_per_atom": 0.34, "unenhanced_sommerfeld_coefficient_mJ_per_K2_per_mol_of_atoms": 0.8, "density_g_per_cm3": 6.5, "volume_Å3_per_atom": 8.73, "magnetic_order": "ferromagnetic", "kind_of_order_is_decided_in_this_method": true, "net_moment_μB_per_formula_unit": 0.38, "dimensions_of_bonding": 3, "is_polar": false, "nearest_neighbours_Å": {"Cu–O": 1.83, "Co–O": 1.88, "Zn–O": 2.48}, "neighbours": {"Cu": "4 O at 1.83 Å [CuO₄ square, angles 83 to 97°]", "Zn": "12 O at 2.48 Å [ZnO₁₂ icosahedron]", "Co": "6 O at 1.88 Å [CoO₆ octahedron]", "O": "1 Cu at 1.83 Å, 2 Co at 1.88 Å and 1 Zn at 2.48 Å"}, "shortest_distances_of_other_pairs_Å": {"Cu–Co": 3.05, "Zn–Co": 3.05, "Cu–Cu": 3.52, "Cu–Zn": 3.52, "Co–Co": 3.52}, "lowest_mixture_of_other_formulas": [{"formula": "Cu3O4", "space_group": "P2_1/c", "share_of_atoms": 0.35, "formation_energy_eV_per_atom": -0.753, "structure_is_by_analogy": true}, {"formula": "ZnCo2O4", "space_group": "Fd-3m", "share_of_atoms": 0.35, "formation_energy_eV_per_atom": -1.439, "structure_is_from": "the Materials Project"}, {"formula": "Co3O4", "space_group": "Fd-3m", "share_of_atoms": 0.233, "formation_energy_eV_per_atom": -1.309, "structure_is_from": "the Materials Project"}, {"formula": "O2", "share_of_atoms": 0.067}], "energy_above_that_mixture_meV_per_atom": 134}, "structure": {"cell": {"a": 7.043}, "sites": [["Cu", "6b", 0, 0.5, 0.5], ["Zn", "2a", 0, 0, 0], ["Co", "8c", 0.25, 0.25, 0.25], ["O", "24g", 0, 0.173, 0.306]], "relaxed_in": "r²SCAN+U (U = 2.3 eV on Co)", "before_relaxation": {"source": "a calculated one from the Alexandria database", "space_group": "Im-3", "cell": {"a": 7.206}, "sites": [["Cu", "6b", 0, 0.5, 0.5], ["Zn", "2a", 0, 0, 0], ["Co", "8c", 0.25, 0.25, 0.25], ["O", "24g", 0, 0.1731, 0.3069]]}}, "notes_on_the_results": {"notes": ["One compound that might be among its lowest competing phases, Cu₅Co₁₉O₃₂ (structure by analogy, space group R3m, with 56 atoms in its primitive cell), went uncalculated, so the energy above the hull may be too low.", "Through its 4 O, Cu shares edges with 2 Zn, and corners with 8 Co. Through its 12 O, Zn shares faces with 8 Co, and edges with 6 Cu. Through its 6 O, Co shares faces with 2 Zn, and corners with 6 Cu and 6 Co (Co–O–Co 138°).", "Occupations of the d shells' natural orbitals, out of 1 for each spin, with U = 2.3 eV on Co: Co, majority 0.99, 0.98, 0.96, 0.35, 0.34 and minority 0.98, 0.96 × 2, 0.35, 0.34.", "Its Fermi level lies about 0.3 eV below a gap of about 0.4 eV, with 1 hole between them for every 20 atoms.", "The crystal comes out as a metal with its U, which suits insulators: a U favours moments, and an order of charges or orbitals that would open a gap can be missed."]}, "run_times": {"relaxation_and_ground_state": ["The learned potential PET-OMat, first guess at the structure, which DFT may not use (20 atoms): 8 s on 4 vCPUs (Intel Xeon).", "r²SCAN+U single point, 21 runs (20 atoms): from 14 s (4×4×4 k-mesh, spin-polarised) to 44 s (108 k-points, spin-polarised, light settings) on 4 vCPUs, summing to 10 min.", "r²SCAN+U single point, 8 runs (spin-polarised, light settings): from 9 s (20 atoms, 108 k-points) to 34 s (80 atoms, 24 k-points) on 16 vCPUs, summing to 2.5 min.", "r²SCAN+U search for the lowest filling of the orbitals, 2 runs (20 atoms, spin-polarised, light settings): 4.3 min (16 k-points) and 5.8 min (3×3×3 k-mesh) on 4 vCPUs.", "r²SCAN+U relaxation, 8 runs: from 13 s (20 atoms, 6×6×6 k-mesh, spin-polarised, 2 steps) to 11 min (80 atoms, 144 k-points, spin-polarised, 5 steps) on 16 vCPUs, summing to 18 min.", "r²SCAN+U single point with band energies (20 atoms, 500 k-points, bands at 244 k-points, spin-polarised): 40 s on 16 vCPUs (AMD EPYC).", "Together these used 7.1 vCPU-hours."]}}